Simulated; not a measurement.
{"formula": "TaRhCu", "space_group": "Imm2", "property": "electric field gradients and quadrupole couplings", "method": {"name": "r²SCAN", "program": "dft", "known_error": "In our tests on 74 crystals, 83 quadrupole couplings of various elements lay typically 10% from the measured ones, and within 25% four times in five, though small ones can be far off."}, "notes": ["The gradients are for atoms at rest. Vzz is the tensor's principal value of largest size. A coupling is the size of eQVzz/h, for the isotope's tabulated quadrupole moment Q (Stone, IAEA, INDC(NDS)-0833, 2021).", "Spin–orbit coupling is left out, which can move the gradients at and beside Ta. In our tests it moved some heavy elements' by next to nothing, and Bi's in Bi₂Se₃ by over half."], "caution": "Some of these results are doubtful; see the notes after them.", "values": {"sites": {"Ta": {"Vzz_1e21_V_per_m2": -2.47, "asymmetry": 0.18, "isotope": "181Ta", "quadrupole_coupling_size_MHz": 190, "highest_NQR_line_MHz": 40.5}, "Rh": {"Vzz_1e21_V_per_m2": 5.78, "asymmetry": 0.39}, "Cu": {"Vzz_1e21_V_per_m2": 0.14, "asymmetry": 0.15, "Vzz_axis": "along b", "isotope": "63Cu", "quadrupole_coupling_size_MHz": 0.757, "highest_NQR_line_MHz": 0.38}}}, "structure": {"cell": {"a": 2.885, "b": 3.648, "c": 8.177}, "sites": [["Ta", "2a", 0, 0, 0], ["Rh", "2a", 0, 0, 0.3291], ["Cu", "2a", 0, 0, 0.6681]], "relaxed_in": "r²SCAN", "starting_structure": "a calculated one from the Alexandria database"}, "ground_state": {"method": "r²SCAN", "program": "dft", "energy_above_hull_meV_per_atom": 21, "magnetic_order": "none"}, "notes_on_the_results": {"notes": ["At Cu, a coarser mesh of k-points changes the gradient by 5%.", "By Löwdin's projections, Cu's d orbitals hold 9.64 electrons, and dxy + dx²−y² − (dxz + dyz)/2 − dz² is +0.02, with z along the axis of Vzz. These counts move charge from anions to cations, so they compare only between sites with like neighbours, and to about 0.03 electron. A positive imbalance makes Vzz more positive, but uneven p orbitals, which aren't counted, often outweigh it.", "At Ta and Rh, a coarser mesh of k-points may change the gradient by up to a quarter, or by 0.04 × 10²¹ V/m² where it is small."]}, "run_times": {"this_property": ["r²SCAN single point with electric field gradients (3 atoms, 24,696 k-points): 37 s on 16 vCPUs (AMD EPYC).", "r²SCAN single point with electric field gradients (3 atoms, 9,000 k-points): 56 s on 4 vCPUs (AMD EPYC).", "r²SCAN single point (3 atoms, 5,488 k-points): 40 s on 4 vCPUs (AMD EPYC).", "Together these used 16 vCPU-minutes."]}}